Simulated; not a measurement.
{"formula": "PbZrO3", "space_group": "Amm2", "property": "electric field gradients and quadrupole couplings", "method": {"name": "r²SCAN", "program": "dft", "known_error": "In our tests on 74 crystals, 83 quadrupole couplings of various elements lay typically 10% from the measured ones, and within 25% four times in five, though small ones can be far off."}, "notes": ["The gradients are for atoms at rest. Vzz is the tensor's principal value of largest size. A coupling is the size of eQVzz/h, for the isotope's tabulated quadrupole moment Q (Stone, IAEA, INDC(NDS)-0833, 2021). A site's number counts its element's sites in the structure's order.", "Spin–orbit coupling is left out, which can move the gradients at and beside Pb. In our tests it moved some heavy elements' by next to nothing, and Bi's in Bi₂Se₃ by over half.", "We haven't compared a gradient at Pb with measurement, so the known error doesn't cover it.", "The remaining notes are on the crystal's structure and ground state.", "A real form can lie above another if it is made at high pressure or temperature. DFT can also misrank two forms, as r²SCAN puts rutile above anatase, and hcp Co above bcc.", "The gap in r²SCAN is typically 20 to 30% too narrow, by our tests.", "With spin–orbit coupling a gap in r²SCAN is usually too narrow, so it needn't be nearer the real one than the gap without."], "caution": "Some of these results are doubtful; see the notes after them.", "values": {"sites": {"Pb": {"Vzz_1e21_V_per_m2": -25.0, "asymmetry": 0.64}, "Zr": {"Vzz_1e21_V_per_m2": 2.16, "asymmetry": 0.75, "isotope": "91Zr", "quadrupole_coupling_size_MHz": 9.21, "highest_NQR_line_MHz": 2.54}, "O1": {"Vzz_1e21_V_per_m2": 2.4, "asymmetry": 0.37, "Vzz_axis": "along c", "isotope": "17O", "quadrupole_coupling_size_MHz": 1.48, "highest_NQR_line_MHz": 0.434}, "O2": {"Vzz_1e21_V_per_m2": 1.99, "asymmetry": 0.84, "Vzz_axis": "along a", "isotope": "17O", "quadrupole_coupling_size_MHz": 1.23, "highest_NQR_line_MHz": 0.334}}}, "structure": {"cell": {"a": 4.134, "b": 5.894, "c": 6.024}, "sites": [["Pb", "2a", 0, 0, 0], ["Zr", "2b", 0.5, 0, 0.4408], ["O", "2a", 0, 0, 0.3889], ["O", "4e", 0.5, 0.2342, 0.1517]], "relaxed_in": "r²SCAN", "starting_structure": "a calculated one from the Materials Project"}, "ground_state": {"method": "r²SCAN", "program": "dft", "energy_above_hull_meV_per_atom": 41, "magnetic_order": "none"}, "notes_on_the_results": {"notes": ["By Löwdin's projections, O1's p orbital along the axis of Vzz holds 1.64 electrons, and the two across it 1.69 each on average; O2's p orbital along the axis of Vzz holds 1.65 electrons, and the two across it 1.68 each on average. These counts move charge from anions to cations, so they compare only between sites with like neighbours, and to about 0.03 electron. So small an imbalance says little about the gradient.", "Where the asymmetry is near 1, Vzz's sign and axis say little.", "The remaining notes are on the crystal's structure and ground state.", "Another structure of this formula, a measured one (COD 2003071) in space group Pbam, lies 7 meV per atom below the crystal."]}, "run_times": {"this_property": ["r²SCAN single point with electric field gradients (5 atoms, 490 k-points): 5 s on 4 vCPUs (AMD EPYC).", "r²SCAN single point (5 atoms, 490 k-points): 6 s on 4 vCPUs (AMD EPYC).", "Together these used 44 vCPU-seconds."]}}